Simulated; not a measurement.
{"formula": "Ag3PO4", "space_group": "P-43n", "property": "core-level binding energy in X-ray photoemission", "of": {"line": "P 2p3/2"}, "method": {"name": "HSE06 without the valence electrons' spin–orbit coupling, with a core electron taken out of one atom in a supercell of 32 atoms, and the valence electrons relaxed (ΔSCF)", "program": "dft", "known_error": "In our tests without moments, this calculation in HSE06 missed 25 measured lines of B to Ti by 0.45 eV on average, mostly on the low side."}, "notes": ["The hole leaves the supercell charged. The DFT code adds 0.67 eV for its periodic images, with the electrons' permittivity of 4.1 that it gives in r²SCAN.", "Counted from the valence band's top, an energy tells as much of that top as of the atom's charge, and a spectrum that is counted from the Fermi level would lie higher.", "The energies are the calculation's own, with no measured line to set their scale. In the supercell, the DFT code's search for a lower state of the electrons was off. Satellites, vibrations and surfaces are left out.", "The remaining notes are on the crystal's structure and ground state.", "A real form can lie above another if it is made at high pressure or temperature. DFT can also misrank two forms, as r²SCAN puts rutile above anatase, and hcp Co above bcc.", "r²SCAN puts Cu's and Ag's filled d levels too high, so such a compound's gap is typically 0.8 to 1.5 eV too narrow, and can close."], "caution": "The crystal's structure or ground state is in some doubt; see the notes after the results.", "structure": {"cell": {"a": 6.019}, "sites": [["Ag", "6c", 0.25, 0.5, 0], ["P", "2a", 0, 0, 0], ["O", "8e", 0.1488, 0.1488, 0.1488]], "relaxed_in": "r²SCAN", "starting_structure": "a measured one from the Crystallography Open Database"}, "values": {"binding_energy_from_the_valence_band_top_eV": 130.87, "counted_from": "the valence band's top"}, "ground_state": {"method": "r²SCAN", "program": "dft", "energy_above_hull_meV_per_atom": 12, "magnetic_order": "none"}, "notes_on_the_results": {"notes": ["The same calculation in plain r²SCAN gives 133.59 eV. Part of that difference is the core's own, and alike in all of the element's crystals.", "The remaining notes are on the crystal's structure and ground state.", "The crystal lies 12 meV per atom above another structure of this formula, one built by analogy with a form of Ag₃VO₄, in space group C2/c."]}, "run_times": {"this_property": ["HSE06 single point (16 atoms, 32 k-points): 17 s on 16 vCPUs (AMD EPYC).", "r²SCAN DFPT permittivity and Born charges with their ground state (16 atoms, 128 k-points, 128-point k-mesh for the field's response in a reduced basis): 66 s on 16 vCPUs (AMD EPYC).", "pydefect, image-charge correction: 2 s on 4 vCPUs (AMD EPYC).", "HSE06 ΔSCF core-level binding energy from a ground state and a spin-polarised core-hole run (32 atoms, 16 k-points): 1.8 min on 16 vCPUs (AMD EPYC).", "r²SCAN single point (16 atoms, 32 k-points): 3 s on 4 vCPUs (AMD EPYC).", "r²SCAN ΔSCF core-level binding energy from a ground state and a spin-polarised core-hole run (32 atoms, 16 k-points): 47 s on 16 vCPUs (Intel Xeon).", "Together these used 64 vCPU-minutes."]}}